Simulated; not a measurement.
{"formula": "Cs2ZnGe3Se8", "space_group": "P2_12_12_1", "property": "relaxed structure and ground state", "method": {"name": "BLYP", "program": "dft", "in_general": "The crystal is relaxed with density functional theory in a plane-wave PAW code, using BLYP, a GGA functional, with spin. DFT starts from a learned potential's guess (PET-MAD or PET-OMat) where that lies near the starting structure, and from the starting structure too where the guess goes far. A few collinear magnetic orders are tried wherever a moment survives, and the relaxation keeps the starting symmetry unless such an order lowers it. All this is at 0 K, for perfectly ordered crystals, without zero-point energy, spin–orbit coupling, a Hubbard U or long-range dispersion forces."}, "values": {"volume_Å3_per_atom": 38.54, "density_g_per_cm3": 3.63, "formation_energy_eV_per_atom": -0.674, "band_gap_eV": 1.29, "least_direct_gap_eV": 1.29, "magnetic_order": "none"}, "structure": {"cell": {"a": 7.905, "b": 14.735, "c": 18.527}, "sites": [["Cs", "4a", 0.2326, 0.2204, 0.3439], ["Cs", "4a", 0.2507, 0.1295, 0.9384], ["Zn", "4a", 0.01, 0.9868, 0.6445], ["Ge", "4a", 0.0146, 0.5309, 0.3515], ["Ge", "4a", 0.2266, 0.5402, 0.6853], ["Ge", "4a", 0.2412, 0.5443, 0.0223], ["Se", "4a", -0.0026, 0.9217, 0.0458], ["Se", "4a", -0.0024, 0.9309, 0.2567], ["Se", "4a", 0.0119, 0.0944, 0.752], ["Se", "4a", 0.0165, 0.0875, 0.5317], ["Se", "4a", 0.2172, 0.3825, 0.6399], ["Se", "4a", 0.2364, 0.1216, 0.1463], ["Se", "4a", 0.2376, 0.3769, 0.8526], ["Se", "4a", 0.2478, 0.3858, 0.0665]], "relaxed_in": "BLYP", "starting_structure": "a measured one from the Crystallography Open Database", "before_relaxation": {"space_group": "P2_12_12_1", "cell": {"a": 7.576, "b": 12.619, "c": 17.654}, "sites": [["Cs", "4a", 0.2452, 0.1851, 0.3484], ["Cs", "4a", 0.2486, 0.1255, 0.9464], ["Zn", "4a", 0.0125, 0.9973, 0.6516], ["Ge", "4a", 0.0114, 0.5195, 0.3476], ["Ge", "4a", 0.2362, 0.549, 0.679], ["Ge", "4a", 0.2377, 0.5607, 0.0168], ["Se", "4a", 0.003, 0.8973, 0.0482], ["Se", "4a", 0.0045, 0.9037, 0.2612], ["Se", "4a", 0.0162, 0.1115, 0.7648], ["Se", "4a", 0.0212, 0.1159, 0.5392], ["Se", "4a", 0.2362, 0.367, 0.6411], ["Se", "4a", 0.2372, 0.1281, 0.1502], ["Se", "4a", 0.2383, 0.3751, 0.8447], ["Se", "4a", 0.241, 0.379, 0.0536]]}}, "measured": ["The calculation began from the structure of COD 4001807 (Morris et al., Chemistry of Materials, 2013, doi:10.1021/cm401817r)."], "notes_on_the_results": {"notes": ["Relaxed Cs₂ZnGe₃Se₈: space group P2_12_12_1, 56 atoms in the primitive cell, 38.54 Å³ per atom, 3.63 g/cm³", "Neighbours: Cs1 has 8 Se at 3.94 to 4.36 Å [2 more Se at 4.79 to 4.92 Å]. Cs2 has 9 Se at 3.86 to 4.46 Å. Zn has 4 Se (1 at 2.54, 1 at 2.55 and 2 at 2.56 Å) [ZnSe₄ tetrahedron, angles 102 to 114°]. Ge1, Ge2 and Ge3 have 4 Se at 2.35 to 2.49 Å [GeSe₄ tetrahedron, angles 97 to 118°]. Se1, Se2 and Se5 have 2 Ge at 2.43 to 2.49 Å (83 to 103° apart) and 2 Cs at 4.01 to 4.36 Å. Se3 and Se6 have 1 Ge at 2.35 to 2.39 Å, 1 Zn at 2.55 to 2.56 Å (Ge–Se–Zn 100 to 108°) and 2 Cs at 3.86 to 3.97 Å. Se4 has 1 Ge at 2.36 Å, 1 Zn at 2.56 Å (Ge–Se–Zn 100°) and 3 Cs (1 at 4.08, 1 at 4.28 and 1 at 4.34 Å). Se7 has 1 Ge at 2.38 Å, 1 Zn at 2.54 Å (Ge–Se–Zn 106°) and 1 Cs at 3.98 Å. Se8 has 2 Ge at 2.46 and 2.47 Å (83° apart) and 3 Cs (1 at 3.94, 1 at 3.98 and 1 at 4.46 Å). The shortest Ge–Ge distance is 3.28 Å and Zn–Ge 3.75 Å.", "DFT ends in this structure from a learned potential's guess, which lay near the starting structure.", "Formation energy: −0.674 eV per atom, from bcc Cs (space group Im-3m), hcp Zn (space group P6_3/mmc), Ge (space group Fd-3m) and trigonal Se (space group P3_121).", "Magnetism: no moments survive from a start with parallel spins.", "Band gap (BLYP): 1.29 eV, direct, at Γ."]}, "run_times": {"this_calculation": ["The learned potential PET-MAD, first guess at the structure, which DFT may not use (56 atoms): 11 s on 4 vCPUs (Intel Xeon).", "BLYP single point (56 atoms, 6 k-points, spin-polarised): 35 s on 16 vCPUs (AMD EPYC).", "BLYP relaxation, 3 runs (56 atoms): from 90 s (6 k-points, 7 steps) to 2.5 min (6 k-points, 9 steps) on 16 vCPUs, summing to 5.5 min.", "BLYP single point with band energies, 3 runs (56 atoms, 6 k-points): from 41 s (bands at 5 k-points) to 2.1 min (bands at 30 k-points) on 16 vCPUs (AMD EPYC), summing to 3.5 min.", "Together these used 2.6 vCPU-hours."]}}